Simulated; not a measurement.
{"formula": "Y4Mg3Pt", "space_group": "P4/mmm", "property": "relaxed structure and formation energy", "method": {"name": "r²SCAN", "program": "dft", "known_error": "On alloys and other crystals with few anions or none in our tests, it missed measured formation enthalpies by 0.05 eV per atom and volumes by 1.5% on average. Its competing phases and elements may have used any of our builds. Put on one zero, their energies agreed within 0.13 meV per atom in nine of ten, but about one magnetic run in fifty ended in another state."}, "notes": ["A learned potential took the relaxation's first steps, and DFT finished it. No distortion of lower symmetry was looked for, except any that an order of spins or orbitals brings, so the crystal may be unstable against one.", "The values with spin–orbit coupling rest on a further run, with no atom moved and the spins started along c. All the others leave it out.", "The hull is built from a list of measured and predicted phases of these elements, in the same method. Most of those were relaxed by a learned potential and then loosely by DFT, which in a few left the potential's cell as it was.", "In our tests the cohesive energies of 22 transition metals missed by 0.4 eV per atom on average, and a compound carries its elements' errors in proportion.", "The states at the Fermi level are averaged over about 0.1 eV.", "A label such as Y1 counts that element's sites, in the structure's order.", "The formation energy is relative to hcp Y (ferromagnetic in r²SCAN, unlike the real metal; the moments lower that metal by about 40 meV per Y atom), hcp Mg and fcc Pt.", "Our list of phases has no other structure of this formula, so none was compared."], "caution": "Some of these results are doubtful; see the notes after them.", "values": {"formation_energy_eV_per_atom": -0.41, "energy_above_hull_meV_per_atom": 41, "cohesive_energy_eV_per_atom": 3.82, "band_gap_eV": 0.0, "states_at_fermi_level_per_eV_per_atom": 0.69, "unenhanced_sommerfeld_coefficient_mJ_per_K2_per_mol_of_atoms": 1.62, "density_g_per_cm3": 5.03, "volume_Å3_per_atom": 25.71, "magnetic_order": "antiferromagnetic", "kind_of_order_is_decided_in_this_method": false, "net_moment_μB_per_formula_unit": 0.0, "formation_energy_with_spin_orbit_eV_per_atom": -0.404, "band_gap_with_spin_orbit_eV": 0.0, "states_at_fermi_level_with_spin_orbit_per_eV_per_atom": 0.68, "dimensions_of_bonding": 3, "is_polar": false, "nearest_neighbours_Å": {"Y–Pt": 3.05, "Y–Mg": 3.25}, "neighbours": {"Y1": "8 Mg (4 at 3.25 and 4 at 3.28 Å) and 4 Y at 3.66 Å", "Y2": "4 Pt at 3.05 Å, 5 Y (1 at 3.21 and 4 at 3.66 Å) and 4 Mg at 3.32 Å", "Mg1": "8 Y at 3.28 Å and 4 Mg at 3.66 Å", "Mg2": "8 Y (4 at 3.25 and 4 at 3.32 Å) and 4 Mg at 3.66 Å", "Pt": "8 Y at 3.05 Å [cube]"}, "shortest_distances_of_other_pairs_Å": {"Pt–Pt": 3.66, "Mg–Pt": 3.68}, "lowest_mixture_of_other_formulas": [{"formula": "Y5Mg4Pt2", "space_group": "Pbam", "share_of_atoms": 0.55, "formation_energy_eV_per_atom": -0.608, "structure_is_by_analogy": true}, {"formula": "YMg", "space_group": "Pm-3m", "share_of_atoms": 0.3, "formation_energy_eV_per_atom": -0.112, "structure_is_from": "the Materials Project"}, {"formula": "Y4MgPt", "space_group": "F-43m", "share_of_atoms": 0.15, "formation_energy_eV_per_atom": -0.553, "structure_is_from": "the Materials Project"}], "energy_above_that_mixture_meV_per_atom": 41}, "structure": {"cell": {"a": 3.661, "c": 15.349}, "sites": [["Y", "2g", 0, 0, 0.1315], ["Y", "2g", 0, 0, 0.3954], ["Mg", "1c", 0.5, 0.5, 0], ["Mg", "2h", 0.5, 0.5, 0.26], ["Pt", "1d", 0.5, 0.5, 0.5]], "relaxed_in": "r²SCAN", "before_relaxation": {"source": "a calculated one from the Alexandria database", "space_group": "P4/mmm", "cell": {"a": 3.685, "c": 15.114}, "sites": [["Y", "2g", 0, 0, 0.1312], ["Y", "2g", 0, 0, 0.3934], ["Mg", "1c", 0.5, 0.5, 0], ["Mg", "2h", 0.5, 0.5, 0.2596], ["Pt", "1d", 0.5, 0.5, 0.5]]}}, "notes_on_the_results": {"notes": ["The magnetic order is undecided, since the lowest states are too close to rank with confidence. DFT often gives a metal weak moments that the real one lacks, so this one's may not be real."]}, "run_times": {"relaxation_and_ground_state": ["The learned potential PET-MAD, first guess at the structure, which DFT may not use (8 atoms): 15 s on 4 vCPUs (AMD EPYC).", "r²SCAN single point, 15 runs: from 9 s (8 atoms, 196 k-points, light settings) to 46 s (16 atoms, 100 k-points, spin-polarised, light settings) on 4 vCPUs (AMD EPYC), summing to 6.0 min.", "r²SCAN single point, 2 runs (16 atoms, spin-polarised): 31 s (242 k-points) and 35 s (128 k-points, light settings) on 16 vCPUs (AMD EPYC).", "r²SCAN relaxation, 4 runs (5 steps): from 10 s (8 atoms, 484 k-points) to 53 s (16 atoms, 242 k-points, spin-polarised) on 16 vCPUs (AMD EPYC), summing to 1.7 min.", "r²SCAN single point with band energies (16 atoms, 242 k-points, bands at 96 k-points, spin-polarised): 40 s on 16 vCPUs (AMD EPYC).", "r²SCAN single point with density of states (16 atoms, 64 k-points, 512-point k-mesh for the density of states, spin-polarised): 32 s on 16 vCPUs (AMD EPYC).", "r²SCAN+SOC single point with density of states (16 atoms, 64 k-points, 512-point k-mesh for the density of states): 80 s on 16 vCPUs (AMD EPYC).", "Together these used 1.8 vCPU-hours."]}}